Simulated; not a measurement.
{"formula": "Sn2TeSe", "space_group": "Pmc2_1", "property": "band gap under pressure", "method": {"name": "r²SCAN+rVV10, from cells of slightly less and more volume with the shape and atoms relaxed, at 0 K", "program": "dft", "known_error": "In our tests of r²SCAN on nine mostly stiff crystals without moments, the gap's dE/d ln V was on average 1.0 eV from the measured one and its dE/dP 7 meV per GPa, though a soft crystal's error per GPa can be many times that."}, "notes": ["Its molecules, chains or layers are only weakly bound to one another, so the modulus, and any slope per GPa, is rough.", "The slopes leave out spin–orbit coupling, which can change them.", "The remaining notes are on the crystal's structure and ground state.", "Without spin–orbit coupling, a narrow gap in r²SCAN+rVV10 of a compound of Sb, Te, Hg or Tl can be too wide as well as too narrow."], "structure": {"cell": {"a": 4.263, "b": 4.725, "c": 11.865}, "sites": [["Sn", "2a", 0, 0.1106, 0], ["Sn", "2b", 0.5, 0.3228, 0.2365], ["Te", "2a", 0, 0.2458, 0.7535], ["Se", "2b", 0.5, 0.2617, 0.4652]], "relaxed_in": "r²SCAN+rVV10", "starting_structure": "a calculated one from the Open Quantum Materials Database"}, "values": {"gap_slope_with_pressure_meV_per_GPa": -143, "gap_slope_with_log_volume_eV": 3.85, "least_direct_gap_slope_with_log_volume_eV": 2.13, "hydrostatic_bulk_modulus_GPa": 26.9}, "ground_state": {"method": "r²SCAN+rVV10", "program": "dft", "energy_above_hull_meV_per_atom": 21, "band_gap_eV": 0.66, "band_gap_with_spin_orbit_eV": 0.58, "magnetic_order": "none"}, "notes_on_the_results": {"notes": ["With 2% less and more volume (steps of 0.02 in ln V), and the shape and atoms relaxed, the pressure changes by +0.58 and −0.50 GPa, which is a bulk modulus of 26.9 GPa. Each 1% of volume changes a by 0.10%, b by 0.58% and c by 0.32%.", "The r²SCAN+rVV10 gap changes by −75 meV when squeezed and by +79 meV when stretched, so dE/d ln V is 3.85 eV and dE/dP is −143.4 meV per GPa.", "The least direct gap changes by −42 meV when squeezed and by +43 meV when stretched, so its dE/d ln V is 2.13 eV and its dE/dP is −79.1 meV per GPa."]}, "run_times": {"this_property": ["r²SCAN+rVV10 relaxation in a fixed cell, 8 runs (8 atoms, 168 k-points): from 8 s (1 step) to 42 s (6 steps) on 16 vCPUs, summing to 2.5 min.", "r²SCAN+rVV10 single point with band energies, 3 runs (8 atoms, 100 k-points, bands at 37 k-points): 18 s each on 4 vCPUs (Intel Xeon), summing to 54 s.", "Together these used 43 vCPU-minutes."]}}